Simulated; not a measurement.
{"formula": "RbH2TeCl8", "space_group": "P-1", "property": "Bader charges", "method": {"name": "r²SCAN+rVV10, with Bader's analysis of the density", "program": "our DFT code", "known_error": "In our tests on over 100 crystals, our DFT code's and VASP's mean charges of an element differed by 0.01 e in the median, and by about 0.3 e at most, in perchlorates, where our DFT code's match a calculation with all the electrons."}, "notes": ["Sites are numbered by element in the order of the structure's list, and are given only where an element's atoms differ by 0.05 e or more.", "A Bader charge is not an oxidation state: in a salt it's usually smaller, and in an alloy it also counts how the atoms share the space.", "Our own script averages the atoms' charges, and gives any maximum of the density on a bond between two like atoms of a non-metal or metalloid to those atoms.", "Electrons between the atoms, as in an electride, count as an atom's unless the density has a maximum there.", "The values leave out spin–orbit coupling."], "caution": "The crystal's structure or ground state is in some doubt; see the notes after the results.", "structure": {"cell": {"a": 6.253, "b": 6.162, "c": 9.08, "alpha": 76.36, "beta": 78.49, "gamma": 76.81}, "sites": [["Rb", "1a", 0, 0, 0], ["H", "2i", 0.4638, 0.7029, 0.2615], ["Te", "1b", 0, 0, 0.5], ["Cl", "2i", 0.1667, 0.2193, 0.2568], ["Cl", "2i", 0.1051, 0.2393, 0.6435], ["Cl", "2i", 0.3532, 0.7305, 0.5149], ["Cl", "2i", 0.5224, 0.693, 0.117]], "relaxed_in": "r²SCAN+rVV10", "starting_structure": "a calculated one from the Alexandria database"}, "values": {"mean_charges_e": {"Rb": 0.9, "H": 0.36, "Te": 2.03, "Cl": -0.46}, "charges_of_unlike_sites_e": {"Cl1": -0.51, "Cl2": -0.5, "Cl3": -0.44, "Cl4": -0.39}, "mean_basin_volumes_Å3": {"Rb": 29.0, "H": 3.8, "Te": 15.0, "Cl": 32.1}}, "ground_state": {"method": "r²SCAN+rVV10", "program": "our DFT code", "energy_above_hull_meV_per_atom": 51, "magnetic_order": "none"}, "notes_on_the_results": {"notes": ["The basins leave out 6% of the cell, where the density is under 0.001 electrons per bohr³.", "The remaining notes are on the crystal's structure and ground state.", "The crystal's relaxation moved far from the starting structure.", "The ground state's Fermi level lies about 0.2 eV above a gap of about 0.8 eV, with 1 electron between them for every 12 atoms, and about 0.2 eV below a gap of about 3.1 eV, with 1 hole between them for every 12 atoms.", "By the formula's charges, its Te has a partly filled s shell, so in the real crystal those ions may split into two valences and open a gap. In our tests BaBiO₃, SrBiO₃ and BiO₂ were metals with one Bi site, but had gaps in lower forms with two."]}, "run_times": {"this_property": ["Our DFT code, r²SCAN+rVV10 single point with Bader charges (12 atoms, 315 k-points): 33 s on 16 vCPUs (Intel Xeon)."]}}